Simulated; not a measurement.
{"formula": "MgV2O6", "space_group": "C2/m", "property": "large polarons", "method": {"name": "r²SCAN, by Fröhlich's model and Feynman's solution of it, from the band masses, the Born charges and the vibrations at Γ", "program": "dft", "known_error": "In our tests on six simple semiconductors and halides, the electrons' coupling lay within 20% of the value that follows from measurements in five (listed by Devreese, arXiv:cond-mat/0004497) and was half of it in CuCl (whose measured phonon we took from memory), and holes, edges of d or f bands and compounds of Pb, Bi or Po weren't tested."}, "notes": ["Masses are in electron masses, at the polar phonons' energy from each band edge, and α is the Fröhlich coupling. The model leaves out short-range forces, which can trap a carrier whatever its α.", "Here k is in the reciprocal vectors of the cell that is given.", "The remaining notes are on the crystal's structure and ground state.", "A real form can lie above another if it is made at high pressure or temperature. DFT can also misrank two forms, as r²SCAN puts rutile above anatase, and hcp Co above bcc.", "In our tests on thirteen oxides of pentavalent V, the gap in r²SCAN was from 13% narrower than the measured one to 30% wider, and more often wider."], "caution": "The crystal's structure or ground state is in some doubt; see the notes after the results.", "structure": {"cell": {"a": 9.326, "b": 3.44, "c": 6.784, "beta": 111.57}, "sites": [["Mg", "2a", 0, 0, 0], ["V", "4i", 0.1952, 0, 0.6596], ["O", "4i", 0.0417, 0, 0.7267], ["O", "4i", 0.3085, 0, 0.4364], ["O", "4i", 0.3489, 0, 0.8854]], "relaxed_in": "r²SCAN", "starting_structure": "a measured one from the Crystallography Open Database"}, "values": {"electron_frohlich_coupling": 3.41, "electron_polaron_binding_meV": 278, "electron_polaron_mass_m_e": 9.4, "hole_frohlich_coupling": 2.9, "hole_polaron_binding_meV": 244, "hole_polaron_mass_m_e": 4.5, "mean_longitudinal_polar_phonon_meV": 80}, "ground_state": {"method": "r²SCAN", "program": "dft", "energy_above_hull_meV_per_atom": 13, "magnetic_order": "none"}, "notes_on_the_results": {"notes": ["ε∞ is 4.67 and ε₀ is 14.2, and 1/ε∞ − 1/ε₀, as a mean over directions, is 0.142. The longitudinal polar modes that screen most lie between 39 and 123 meV. One mean stands for them only roughly.", "Electrons, at a point near k = (0.57, 0.4, −0.59): the conductivity mass is 3.7, and α uses ⟨√m⟩² = 3.1. Summed over the polar modes, α is 3.41, and with a mean phonon of 78 meV the length √(ħ/2mω) is 4.0 Å. The polaron is bound by 278 meV, and its mass is 9.4. With the band's anisotropy, the coupling adds to the polaron's mass, to first order, as α = 4.19 would in a round band. By direction and band, the masses run from about 1.2 to 11 or more, so one mass stands for them only roughly. So heavy a carrier, with so short a length, may really be a small polaron, which this model doesn't describe. Many carriers would lie further from the edge than the band was followed, so the conductivity mass and the polaron's mass are rough. The band is no ellipsoid, and by a rough estimate its warping could change the polaron's mass by a tenth to a fifth. At 0.47 Å⁻¹ from this edge the band is still within 0.03 eV of it, where even the heaviest fitted mass would put it 0.08 eV away. So the band is flatter along that way than the model takes it to be, or has another valley there, and these carriers' values are rough. Another valley at the zone-boundary point k = (0, 0, 0.5), 0.14 eV further from the gap, is left out.", "Holes, at a point near k = (0.47, 0.36, 0.34): the conductivity mass is 2.2, and α uses ⟨√m⟩² = 2.4. Summed over the polar modes, α is 2.90, and with a mean phonon of 81 meV the length √(ħ/2mω) is 4.5 Å. The polaron is bound by 244 meV, and its mass is 4.5. With the band's anisotropy, the coupling adds to the polaron's mass, to first order, as α = 3.49 would in a round band. By direction and band, the masses run from about 1.2 to 9.3 or more, so one mass stands for them only roughly. So heavy a carrier, with so short a length, may really be a small polaron, which this model doesn't describe.", "Each band within 0.12 eV of an edge is calculated out to 0.4 Å⁻¹ from it, and interpolated smoothly between the calculated directions. The conductivity mass is from the carriers' mean squared speed in those bands, by Boltzmann's weights. Their kT is set to two fifths of the phonons' energy, so that a parabolic band's current would be carried at that energy.", "For the coupling and the range of masses, a band is taken as a parabola in each direction, which understates α and the polaron's mass where it flattens further out. Where it doesn't reach the phonons' energy, the parabola is fitted where it comes nearest to that, and is rough. In the coupling, a split-off band counts by its Boltzmann factor at 300 K, or is left out if it's over 0.04 eV away and flat in some direction. A polaron's mass is the conductivity mass times the factor that Feynman's whole solution gives for the ellipsoid that best fits its band.", "The remaining notes are on the crystal's structure and ground state.", "The crystal lies 13 meV per atom above another structure of this formula, one built by analogy with a form of NiV₂O₆, in space group C2/c."]}, "run_times": {"this_property": ["r²SCAN DFPT Γ-point phonons, permittivity and Born charges with their ground state (9 atoms, 108 k-points, 160-point k-mesh for the field's response in a reduced basis): 2.5 min on 16 vCPUs (AMD EPYC).", "r²SCAN single point with band energies, 2 runs (9 atoms, 108 k-points, bands at 393 k-points): 6 to 7 s each on 16 vCPUs.", "r²SCAN single point with band energies, 7 runs (9 atoms, 108 k-points): from 3 s (bands at 1 k-point) to 47 s (bands at 393 k-points) on 4 vCPUs, summing to 67 s.", "Together these used 48 vCPU-minutes."]}}